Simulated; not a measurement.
{"formula": "(NO)(IF5)(NO3)", "space_group": "P-1", "property": "band gap under pressure", "method": {"name": "r²SCAN+rVV10, from cells of slightly less and more volume with the shape and atoms relaxed, at 0 K", "program": "dft", "known_error": "In our tests of r²SCAN on nine mostly stiff crystals without moments, the gap's dE/d ln V was on average 1.0 eV from the measured one and its dE/dP 7 meV per GPa, though a soft crystal's error per GPa can be many times that."}, "notes": ["Its molecules, chains or layers are only weakly bound to one another, so the modulus, and any slope per GPa, is rough.", "The slopes leave out spin–orbit coupling, which can change them."], "caution": "The crystal's structure or ground state is in some doubt; see the notes after the results.", "values": {"gap_slope_with_pressure_meV_per_GPa": 64.5, "gap_slope_with_log_volume_eV": -1.05, "least_direct_gap_slope_with_log_volume_eV": -1.19, "hydrostatic_bulk_modulus_GPa": 16.3}, "structure": {"cell": {"a": 4.683, "b": 7.639, "c": 9.521, "alpha": 110.79, "beta": 97.34, "gamma": 89.83}, "sites": [["N", "2i", 0.0857, 0.3718, 0.3195], ["N", "2i", 0.3919, 0.7167, 0.5196], ["I", "2i", 0.4617, 0.821, 0.2081], ["O", "2i", 0.0366, 0.3312, 0.1973], ["O", "2i", 0.1971, 0.6745, 0.4066], ["O", "2i", 0.3826, 0.6434, 0.6175], ["O", "2i", 0.4099, 0.1693, 0.4683], ["F", "2i", 0.1573, 0.6505, 0.088], ["F", "2i", 0.1712, 0.0386, 0.7276], ["F", "2i", 0.3085, 1.0028, 0.1264], ["F", "2i", 0.343, 0.3924, 0.7776], ["F", "2i", 0.3944, 0.2573, 0.9745]], "relaxed_in": "r²SCAN+rVV10", "starting_structure": "a calculated one from the Materials Project"}, "ground_state": {"method": "r²SCAN+rVV10", "program": "dft", "energy_above_hull_meV_per_atom": 27, "band_gap_eV": 2.0, "band_gap_with_spin_orbit_eV": 1.99, "magnetic_order": "none"}, "notes_on_the_results": {"notes": ["With 2% less and more volume (steps of 0.02 in ln V), and the shape and atoms relaxed, the pressure changes by +0.35 and −0.30 GPa, which is a bulk modulus of 16.3 GPa. Each 1% of volume changes a by 0.26%, b by 0.28% and c by 0.46%, and the angles too.", "The r²SCAN+rVV10 gap changes by +24 meV when squeezed and by −18 meV when stretched, so dE/d ln V is −1.05 eV and dE/dP is 64.5 meV per GPa.", "The least direct gap changes by +26 meV when squeezed and by −21 meV when stretched, so its dE/d ln V is −1.19 eV and its dE/dP is 72.6 meV per GPa.", "The remaining notes are on the crystal's structure and ground state.", "In our tests on crystals of molecules, so narrow a gap in r²SCAN+rVV10 was typically 25 to 40% narrower than HSE06's, which may itself be too narrow."]}, "run_times": {"this_property": ["r²SCAN+rVV10 relaxation in a fixed cell, 11 runs (24 atoms, 140 k-points): from 17 s (1 step) to 3.1 min (12 steps) on 16 vCPUs, summing to 14 min.", "r²SCAN+rVV10 single point with band energies, 3 runs (24 atoms, 30 k-points): from 7 s (bands at 87 k-points) to 36 s (bands at 84 k-points) on 16 vCPUs, summing to 61 s.", "Together these used 4.1 vCPU-hours."]}}